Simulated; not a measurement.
{"stack_from_the_bottom_up": "IrAl(110) | 4 atomic planes of Ta(110) | IrAl(110)", "subject": "The electrical resistance and the adhesion of a thin crystalline layer between two conductors, as at the floor of a via in a chip's wiring.", "series": ["Conductors on both sides of 4 atomic planes of Ta(110) (what changes is the conductor, and with it the match of the lattices)", "Liners between two crystals of IrAl(110) (what changes is the liner, which is one sheet, a film of about 1 nm, or a few such films)"], "method": {"structure": "Plane-wave PAW r²SCAN in our DFT code, at 0 K, with a smooth cutoff centred on 570 eV and no spin–orbit coupling. The slab has 104 atoms and 49 Å², with vacuum beyond it and a dipole correction. Its crystals share one plane lattice, at which each bulk was relaxed along the normal. Each lead's outer planes keep that bulk's spacing, and the upper ones move as one block. The rest was relaxed with 16 k-points in the plane and 0.2 eV of Gaussian smearing, without spin.", "search": "The learned potentials PET-MAD-XS and PET-MAD proposed forms, in 405 relaxations and short anneals. Those varied each crystal's translation and twin, and the number of each lead's atoms at its face (by whole formula units), which come from or go to its bulk. 2 of 2 independent searches ended within 0.01 J/m² of PET-MAD's lowest. r²SCAN relaxed 3 forms, and the lowest that kept both leads' crystals whole is given. The faces, their terminations and orientation, and the repeat were chosen, and not searched. The interfaces were kept sharp, so mixing and reaction weren't tried.", "resistance": "Landauer transmission at zero bias between two semi-infinite perfect crystals, from plane-wave PAW DFT in our DFT code, in r²SCAN, PBEsol, LAK (the meta-GGA of Lebeda, Aschebrock and Kümmel) and PBEsol+SOC (with spin–orbit coupling), all on one structure. The junction's potential comes from a slab of 184 atoms, with about 15 Å or more of each crystal, k-points that span 38 Å or more, a Gaussian smearing of 0.1 eV and no search for lower electronic states. Each crystal's potential comes from a bulk run of its own. The plane waves fade out smoothly around 570 eV in r²SCAN, 330 eV in PBEsol, 570 eV in LAK and 330 eV in PBEsol+SOC. The conductance per area, G, is averaged over the electrons' energies at 300 K, with the atoms at rest, and is summed over 98 inequivalent k-points in r²SCAN, on a fixed mesh of 16×12. With G₁ and G₂ the perfect crystals' ballistic conductances, the specific resistance is 1/G − (1/G₁ + 1/G₂)/2, a formula that takes the arriving electrons' directions to be randomised. 1 fΩ m² is 10⁻¹⁵ Ω m².", "adhesion": "The work of adhesion parts two materials. A bare lead is left with a perfect, pure face, for which any atoms come from or go to its bulk, and a film stays on its other side. Each half keeps the stack's plane lattice, and was shaken and relaxed by r²SCAN, with no search for reconstructions. The energies are single points with 34 k-points and 0.15 eV of smearing, extrapolated to none, each with a search for lower electronic states, which tries other magnetic orders in r²SCAN only. PBEsol and RPBE use r²SCAN's structures, scaled evenly to their own mean volume of the two leads."}, "checks_and_errors": {"resistance": "This method missed its lab check. On sharp joins of 27 pairs of elemental metals, the main method differed from the resistances measured in cold, mostly sputtered multilayers by a factor of 1.8 on average, with 16 too high, and several off by over threefold. A magnet counted by a quarter of the sum of its two spins' resistances. Without the 4 pairs that mix most in those samples the mean factor was 1.6. Where two pairs' measurements differ by over 75%, it ordered them rightly 83% of the time. Through a layer of h-BN it was many orders of magnitude under the one measurement, whose transferred sheet may not have been in clean contact. We found no usable measurement for a conducting liner, a residue or a compound's join. As a second code, SIESTA with TBtrans repeated 88 of our smaller junctions in PBEsol, on the same structures and by the same formula. Of those, 53 had a liner or residue, and 81 were drawn at random. It gave no result on 2 more. It hadn't finished 2 more. Our DFT code's whole resistance differed from SIESTA's by a median 1.9%, and by at most 17%.", "adhesion": "Works of adhesion missed our lab check, on 12 similar pairs, nearly all with Cu. Clean cells at 0 K differed from the measurements, most of which were made hot, by 99% of their size on average (10 too high).", "our_tests_of_these_stacks": "In 12 stacks, longer leads with refined k-points moved the resistance by under 4%, but by 9% through graphene. In eight, denser k-points moved the work by under 1%. Relaxing 4 Å more of each lead moved the work by up to 3%, and the resistance by up to 4% in six joins and by 5, 9 and 21% through three crystalline films. In 11 such stacks drawn at random, a search of twice the effort from another seed found a form over 0.01 J/m² lower once, by 0.08 J/m². The match matters more: Mo(001) | TiN(001) | Mo(001) had about three times the resistance and twice the adhesion with Mo[100] along TiN[110], atom for atom, as with their cube axes aligned, at 8:9 cells. ", "limits": "The film has no vacancies or grain boundaries, and its atoms are at rest, so it lacks a real film's own resistivity, and its resistance needn't rise with its thickness. A real liner is often amorphous, off its formula or oxidised. A small repeat has no widely spaced misfit dislocations, and fixes the crystals' orientation and strain."}, "layers_in_r²SCAN": {"lower IrAl": {"crystal": "CsCl type", "surface_cells": 4, "principal_strains_in_the_plane_percent": [-1.5, -1.5], "strain_along_the_normal_percent": 1.1}, "Ta": {"crystal": "bcc", "surface_cells": 6, "principal_strains_in_the_plane_percent": [3.1, 3.1], "height_from_its_lowest_atom_to_its_highest_A": 6.82, "mean_and_largest_distance_of_an_atom_from_its_crystal's_site_A": [0.13, 0.4], "least_angle_between_its_closest_rows_and_those_of_the_crystal_below_deg": 16}, "upper IrAl": {"crystal": "CsCl type", "surface_cells": 4, "principal_strains_in_the_plane_percent": [-1.5, -1.5], "strain_along_the_normal_percent": 1.1, "least_angle_between_its_closest_rows_and_those_of_the_crystal_below_deg": 16}, "atoms_added_to_the_lower_and_the_upper_lead's_perfect_face": [0, 0]}, "resistance": {"by_method": {"r²SCAN": {"specific_resistance_fOhm_m2": 12.2, "conductance_per_fOhm_m2": 0.06534, "perfect_crystal's_ballistic_conductance_per_fOhm_m2": 0.325, "percent_of_channels_reflected": 79.9, "change_in_the_resistance_on_every_other_k_point_percent": -2.1}, "PBEsol": {"specific_resistance_fOhm_m2": 10.6, "conductance_per_fOhm_m2": 0.07386, "perfect_crystal's_ballistic_conductance_per_fOhm_m2": 0.341, "percent_of_channels_reflected": 78.3, "program's_estimate_of_the_k_sum's_error_in_the_conductance_percent": 1.0}, "LAK": {"specific_resistance_fOhm_m2": 17.4, "conductance_per_fOhm_m2": 0.04815, "perfect_crystal's_ballistic_conductance_per_fOhm_m2": 0.293, "percent_of_channels_reflected": 83.6, "program's_estimate_of_the_k_sum's_error_in_the_conductance_percent": 1.0}, "PBEsol+SOC": {"specific_resistance_fOhm_m2": 11.5, "conductance_per_fOhm_m2": 0.06845, "perfect_crystal's_ballistic_conductance_per_fOhm_m2": 0.318, "percent_of_channels_reflected": 78.5, "program's_estimate_of_the_k_sum's_error_in_the_conductance_percent": 0.9}}, "range_across_methods_as_percent_of_their_mean": 52.3, "what_it_adds_to_a_via_of_10_by_10_nm_in_r²SCAN_ohm": 122}, "adhesion": {"lower IrAl | Ta": {"work_of_adhesion_J_m2": {"r²SCAN": 4.36, "PBEsol": 4.38, "RPBE": 3.67}, "work_functions_of_the_parted_faces_in_r²SCAN_eV": {"lower half": 5.08, "upper half": 4.74}}, "Ta | upper IrAl": {"work_of_adhesion_J_m2": {"r²SCAN": 4.27, "PBEsol": 4.34, "RPBE": 3.61}, "work_functions_of_the_parted_faces_in_r²SCAN_eV": {"lower half": 4.74, "upper half": 5.08}}}, "with_copper_for_comparison": {"Cu(111) | 4 atomic planes of Ta(110) | Cu(111)": {"specific_resistance_fOhm_m2": {"r²SCAN": 1.41, "PBEsol": 1.27, "LAK": 1.63}, "work_of_adhesion_J_m2": {"r²SCAN": 3.49, "PBEsol": 3.61, "RPBE": 2.76}}}, "bonds_and_charges_in_r²SCAN": {"lower IrAl | Ta": {"spacing_of_the_two_first_layers_A": 2.35, "their_ranges_of_heights_A": [0.03, 0.04], "pairs_of_the_two_materials": {"Al-Ta": {"shortest_A": 2.81, "within_3.19_A": {"per_nm2": 24.4, "mean_A": 2.95}}, "Ir-Ta": {"shortest_A": 2.75, "within_3.43_A": {"per_nm2": 16.3, "mean_A": 2.76}}}, "atoms_at_the_interface": {"lower IrAl": {"Al": {"atoms": 4, "mean_bader_charge_e": 2.04}, "Ir": {"atoms": 4, "mean_bader_charge_e": -2.48}}, "Ta": {"Ta": {"atoms": 6, "mean_bader_charge_e": 0.26}}}}, "Ta | upper IrAl": {"spacing_of_the_two_first_layers_A": 2.36, "their_ranges_of_heights_A": [0.06, 0.07], "pairs_of_the_two_materials": {"Ta-Al": {"shortest_A": 2.8, "within_3.19_A": {"per_nm2": 16.3, "mean_A": 2.81}}, "Ta-Ir": {"shortest_A": 2.69, "within_3.43_A": {"per_nm2": 24.4, "mean_A": 2.94}}}, "atoms_at_the_interface": {"Ta": {"Ta": {"atoms": 6, "mean_bader_charge_e": 0.3}}, "upper IrAl": {"Ir": {"atoms": 4, "mean_bader_charge_e": -2.48}, "Al": {"atoms": 4, "mean_bader_charge_e": 2.04}}}}, "the leads' deeper relaxed planes": {"lower IrAl": {"Al": {"atoms": 8, "mean_bader_charge_e": 2.33}, "Ir": {"atoms": 8, "mean_bader_charge_e": -2.33}}, "upper IrAl": {"Ir": {"atoms": 8, "mean_bader_charge_e": -2.33}, "Al": {"atoms": 8, "mean_bader_charge_e": 2.33}}}, "net_bader_charge_e_per_nm2": {"lower IrAl": -3.8, "Ta": 7.6, "upper IrAl": -3.8}}, "structure": {"about": "The relaxed slab. Its first 16 atoms and its next 16 are perfect crystal, which the lower and the upper lead continue.", "cell_A": [[5.8995, 0.0, 0.0], [0.0, 8.3432, 0.0], [0.0, 0.0, 42.0]], "atoms_A": [["Al", 1.475, 2.086, 8.64], ["Al", 1.475, 6.257, 8.64], ["Al", 4.425, 2.086, 8.64], ["Al", 4.425, 6.257, 8.64], ["Ir", 0.0, 0.0, 8.64], ["Ir", 0.0, 4.172, 8.64], ["Ir", 2.95, 0.0, 8.64], ["Ir", 2.95, 4.172, 8.64], ["Al", 1.475, 0.0, 6.5], ["Al", 1.475, 4.172, 6.5], ["Al", 4.425, 0.0, 6.5], ["Al", 4.425, 4.172, 6.5], ["Ir", 0.0, 6.257, 6.5], ["Ir", 0.0, 2.086, 6.5], ["Ir", 2.95, 6.257, 6.5], ["Ir", 2.95, 2.086, 6.5], ["Ir", 2.453, 0.697, 32.969], ["Ir", 2.453, 4.869, 32.969], ["Ir", 5.402, 0.697, 32.969], ["Ir", 5.402, 4.869, 32.969], ["Al", 3.928, 2.783, 32.969], ["Al", 3.928, 6.955, 32.969], ["Al", 0.978, 2.783, 32.969], ["Al", 0.978, 6.955, 32.969], ["Ir", 2.453, 2.783, 35.109], ["Ir", 2.453, 6.955, 35.109], ["Ir", 5.402, 2.783, 35.109], ["Ir", 5.402, 6.955, 35.109], ["Al", 3.928, 4.869, 35.109], ["Al", 3.928, 0.697, 35.109], ["Al", 0.978, 4.869, 35.109], ["Al", 0.978, 0.697, 35.109], ["Al", 1.451, -0.007, 15.056], ["Al", 1.499, 4.182, 15.054], ["Al", 4.401, -0.007, 15.056], ["Al", 4.449, 4.182, 15.054], ["Ir", 0.0, 6.258, 15.07], ["Ir", 0.0, 2.088, 15.088], ["Ir", 2.95, 6.259, 15.07], ["Ir", 2.95, 2.087, 15.088], ["Al", 1.475, 6.258, 12.914], ["Al", 1.475, 2.086, 12.964], ["Al", 4.425, 6.258, 12.914], ["Al", 4.425, 2.086, 12.964], ["Ir", 0.006, 4.18, 12.893], ["Ir", -0.005, -0.008, 12.894], ["Ir", 2.955, 4.18, 12.893], ["Ir", 2.944, -0.008, 12.894], ["Al", 1.476, 4.17, 10.758], ["Al", 1.473, 0.003, 10.758], ["Al", 4.426, 4.17, 10.758], ["Al", 4.423, 0.003, 10.758], ["Ir", 0.0, 2.086, 10.789], ["Ir", 0.0, 6.258, 10.769], ["Ir", 2.95, 2.086, 10.789], ["Ir", 2.95, 6.258, 10.769], ["Ta", 4.422, 6.265, 17.391], ["Ta", 1.473, 6.265, 17.392], ["Ta", 5.796, 0.605, 17.427], ["Ta", 2.846, 0.605, 17.427], ["Ta", 0.104, 3.571, 17.42], ["Ta", 3.053, 3.571, 17.42], ["Ta", 5.371, 4.901, 19.707], ["Ta", 2.421, 4.901, 19.707], ["Ta", 0.525, 7.634, 19.731], ["Ta", 3.475, 7.634, 19.731], ["Ta", 1.473, 2.078, 19.604], ["Ta", 4.423, 2.078, 19.604], ["Ta", 0.443, 3.48, 21.888], ["Ta", 3.393, 3.48, 21.888], ["Ta", 1.507, 6.248, 21.922], ["Ta", 4.457, 6.248, 21.922], ["Ta", 2.47, 0.706, 21.981], ["Ta", 5.42, 0.706, 21.981], ["Ta", 1.287, 2.156, 24.198], ["Ta", 4.237, 2.156, 24.198], ["Ta", 2.453, 4.86, 24.149], ["Ta", 5.403, 4.86, 24.149], ["Ta", 3.623, 7.581, 24.209], ["Ta", 0.674, 7.581, 24.209], ["Ir", 2.503, 2.796, 26.516], ["Ir", 2.403, 6.946, 26.523], ["Ir", 5.453, 2.796, 26.516], ["Ir", 5.353, 6.946, 26.523], ["Al", 3.928, 4.871, 26.534], ["Al", 3.928, 0.7, 26.59], ["Al", 0.978, 4.871, 26.534], ["Al", 0.978, 0.7, 26.59], ["Ir", 2.453, 4.869, 28.725], ["Ir", 2.453, 0.698, 28.711], ["Ir", 5.402, 4.869, 28.725], ["Ir", 5.402, 0.698, 28.711], ["Al", 3.912, 6.947, 28.669], ["Al", 3.943, 2.791, 28.665], ["Al", 0.962, 6.947, 28.669], ["Al", 0.994, 2.791, 28.665], ["Ir", 2.45, 6.96, 30.831], ["Ir", 2.455, 2.779, 30.83], ["Ir", 5.4, 6.96, 30.831], ["Ir", 5.405, 2.779, 30.83], ["Al", 3.928, 0.698, 30.855], ["Al", 3.928, 4.869, 30.849], ["Al", 0.978, 0.698, 30.855], ["Al", 0.978, 4.869, 30.849]]}, "run_times": ["r²SCAN relaxation of a bulk crystal, in our DFT code (2 atoms): 9 s on 16 vCPUs (AMD EPYC).", "r²SCAN relaxation of a bulk crystal, in our DFT code (1 atoms): 7 s on 8 vCPUs (AMD EPYC).", "r²SCAN relaxation of the bulk crystals on their common plane lattice, in our DFT code (2 atoms): 63 s on 16 vCPUs (AMD EPYC).", "search for the stack's forms with the learned potentials PET-MAD-XS and PET-MAD, 2 runs (104 atoms): 379 to 611 s each on 16 vCPUs (AMD EPYC).", "r²SCAN relaxation of the stack, in our DFT code, 3 runs (104 atoms): 908 to 1,019 s each on 16 vCPUs (Intel Xeon 6975P-C).", "r²SCAN single point, in our DFT code, in which at least one calculation stopped for want of memory, 3 runs: 627 to 1,378 s each on 16 vCPUs (AMD EPYC, Intel Xeon, Intel Xeon 6975P-C).", "r²SCAN single point, in our DFT code, 3 runs (64 to 104 atoms): 1,610 to 1,631 s each on 32 vCPUs (AMD EPYC, Intel Xeon).", "r²SCAN relaxation of one of the parted halves, in our DFT code, 4 runs (40 to 64 atoms): 46 to 221 s each on 16 vCPUs (AMD EPYC, Intel Xeon).", "r²SCAN single point, in our DFT code, 2 runs (40 atoms): 389 to 391 s each on 16 vCPUs (AMD EPYC).", "PBEsol relaxation of a bulk crystal, in our DFT code (2 atoms): 21 s on 16 vCPUs (Intel Xeon).", "PBEsol single point, in our DFT code, 4 runs (40 to 64 atoms): 190 to 2,140 s each on 16 vCPUs (AMD EPYC, Intel Xeon).", "RPBE relaxation of a bulk crystal, in our DFT code (2 atoms): 15 s on 16 vCPUs (AMD EPYC).", "RPBE single point, in our DFT code, 2 runs (40 atoms): 194 to 420 s each on 16 vCPUs (AMD EPYC, Intel Xeon).", "RPBE single point, in our DFT code, in which at least one calculation stopped for want of memory, 3 runs: 409 to 1,763 s each on 16 vCPUs (Intel Xeon, Intel Xeon 6975P-C).", "RPBE single point, in our DFT code, 2 runs (64 atoms): 30 to 39 s each on one H100.", "PBEsol single point, in our DFT code, in which at least one calculation stopped for want of memory: 309 s on 16 vCPUs (Intel Xeon 6975P-C).", "PBEsol single point, in our DFT code (104 atoms): 1,203 s on 32 vCPUs (Intel Xeon).", "RPBE single point, in our DFT code (104 atoms): 1,623 s on 32 vCPUs (Intel Xeon).", "r²SCAN transmission in our DFT code (184 atoms): 140 s on one H100.", "PBEsol transmission in our DFT code, 2 runs (184 atoms): 75 to 512 s each on one H100.", "LAK transmission in our DFT code, 2 runs (184 atoms): 159 to 1,105 s each on one H100.", "PBEsol+SOC transmission in our DFT code, 2 runs (184 atoms): 320 to 2,780 s each on one H100."]}